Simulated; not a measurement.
{"formula": "ZnGaAlSe4", "space_group": "I-4", "property": "lattice thermal conductivity", "of": {"temperature_K": 300}, "method": {"name": "the phonons' Boltzmann equation with three-phonon, four-phonon and isotope scattering, and wave-like tunnelling between branches, on forces from r²SCAN", "program": "The DFT code, phono3py 4.13 and FourPhonon 1.3, with our own scripts for the force constants", "known_error": "In our test of r²SCAN near 300 K on 44 crystals that are bonded in three dimensions, it lay typically 13% above single crystals' measured values and 50% above polycrystals', and one in ten was off by a factor of 2."}, "notes": ["Ga and Al are ordered here on sites with like surroundings, over which a real sample may mix them at random. The conductivity is the ordered model's. Scattering by disorder is left out, so the disordered alloy's may be several times lower, above all where it mixes unlike masses.", "The conductivity is a mean over directions, for the perfect lattice as it is at 0 K, whether or not that survives to this temperature.", "The force constants were fitted to the forces in 206 randomly displaced supercells, with Born charges found by perturbation theory with r²SCAN.", "The strongest bonds set the cubic forces' share, which says little of a loosely held atom.", "The carriers' medians are weighted by the heat that each mode carries, and that of the free path needn't be the product of the other two. These medians follow whichever modes still carry the heat, so more scattering can raise them.", "Branches are counted from the lowest at each wavevector.", "The phonons' mesh has 1,694 wavevectors, and a listed mode's share of the heat is that of all its equivalent wavevectors together. The modes nearest Γ also stand for the longer waves that the mesh misses, so their shares, and those of the lowest frequencies, depend on the mesh.", "Tunnelling between branches is in the conductivity, and is left out of the shares of the heat and of the medians.", "The grains' walls are taken to scatter every phonon. The values by axis within one grain include tunnelling.", "Wavevectors q are in the reciprocal axes of the conventional cell.", "The remaining notes are on the crystal's structure and ground state.", "The gap in r²SCAN is typically 20 to 30% too narrow, by our tests."], "values": {"conductivity_W_per_m_K": 8.6, "conductivity_by_axis_W_per_m_K": {"a": 7.6, "b": 7.6, "c": 11}, "isotopically_pure_conductivity_W_per_m_K": 8.9, "conductivity_in_100_nm_grains_W_per_m_K": 4.1, "conductivity_by_axis_within_one_100_nm_grain_W_per_m_K": {"a": 3.7, "b": 3.7, "c": 4.9}, "frequency_below_which_heat_is_carried_in_100_nm_grains_cm-1": {"50%": 51, "90%": 105}, "percent_of_heat_by_the_lowest_three_branches_in_100_nm_grains": 79, "lattice_thermal_diffusivity_mm2_per_s": 5.4, "isochoric_heat_capacity_MJ_per_m3_K": 1.59, "heat_carriers": {"median_free_path_nm": 120, "median_speed_km_per_s": 2.2, "median_lifetime_ps": 50, "percent_of_heat_capacity_that_carries_half_the_heat": 1.1}, "frequency_below_which_heat_is_carried_cm-1": {"50%": 40, "90%": 75}, "percent_of_heat_by_frequency_cm-1": {"0 to 20": 16, "20 to 40": 34, "40 to 60": 32, "60 to 80": 9, "80 to 100": 4, "100 to 120": 2, "over 120": 3}, "percent_of_heat_by_branch": {"1": 37, "2": 29, "3": 24, "4": 2, "5": 1, "6": 2, "7 to 21": 6}, "modes_that_carry_the_most_heat": [{"branch": 3, "at": "q = (1/11, 0, 1/7)", "equivalent_wavevectors": 8, "frequency_cm-1": 30, "speed_km_per_s": 4.1, "lifetime_ps": 80, "percent_of_heat": 2.9}, {"branch": 3, "at": "q = (1/11, 0, 0)", "equivalent_wavevectors": 4, "frequency_cm-1": 20, "speed_km_per_s": 3.6, "lifetime_ps": 160, "percent_of_heat": 2.9}, {"branch": 1, "at": "q = (1/11, 0, 1/7)", "equivalent_wavevectors": 8, "frequency_cm-1": 13, "speed_km_per_s": 1.9, "lifetime_ps": 290, "percent_of_heat": 2.3}, {"branch": 3, "at": "q = (0, 0, 1/7)", "equivalent_wavevectors": 2, "frequency_cm-1": 17, "speed_km_per_s": 4.0, "lifetime_ps": 290, "percent_of_heat": 2.3}, {"branch": 2, "at": "q = (1/11, 0, 0)", "equivalent_wavevectors": 4, "frequency_cm-1": 15, "speed_km_per_s": 2.7, "lifetime_ps": 200, "percent_of_heat": 2.0}, {"branch": 1, "at": "q = (1/11, 0, 0)", "equivalent_wavevectors": 4, "frequency_cm-1": 14, "speed_km_per_s": 2.6, "lifetime_ps": 210, "percent_of_heat": 1.9}, {"branch": 3, "at": "q = (1/11, 1/11, 1/7)", "equivalent_wavevectors": 8, "frequency_cm-1": 39, "speed_km_per_s": 4.1, "lifetime_ps": 49, "percent_of_heat": 1.6}, {"branch": 1, "at": "q = (1/11, 0, 2/7)", "equivalent_wavevectors": 8, "frequency_cm-1": 22, "speed_km_per_s": 2.5, "lifetime_ps": 150, "percent_of_heat": 1.5}], "heat_capacity_weighted_anharmonic_linewidth_percent_of_frequency": 0.71, "cubic_forces_at_classical_thermal_displacements_percent_of_harmonic": 18, "four_phonon_percent_of_heat_carrying_phonons_scattering": 7, "tunnelling_percent_of_conductivity": 1}, "structure": {"cell": {"a": 5.566, "c": 10.94}, "sites": [["Zn", "2a", 0, 0, 0], ["Ga", "2c", 0, 0.5, 0.25], ["Al", "2b", 0, 0, 0.5], ["Se", "8g", 0.2362, 0.2539, 0.6309]], "relaxed_in": "r²SCAN", "starting_structure": "a calculated one from the Open Quantum Materials Database"}, "ground_state": {"method": "r²SCAN", "program": "dft", "energy_above_hull_meV_per_atom": 1, "magnetic_order": "none"}, "notes_on_the_results": {"notes": ["The conductivity would be 8% higher without four-phonon scattering, and 1% lower in the relaxation-time approximation.", "Our own correction for the longest sound waves, which phono3py's mesh samples poorly, gives 10% of the conductivity.", "By the fitted force constants, the lowest optical mode at Γ is 83 cm⁻¹, moving the atoms mostly perpendicular to c, with 59% of its kinetic energy on Se, 29% on Zn and 10% on Ga; and the lowest mode of the waves that double the cell, at q = (1/2, 0, 1/2), is 52 cm⁻¹, with 59% of its kinetic energy on Se, 20% on Ga and 17% on Zn. A mode can be low because its atoms are heavy, so these shares needn't show which atom is held most loosely.", "A separate calculation of its harmonic spectrum, by frozen waves, found no imaginary mode at its own wavevectors."]}, "run_times": {"this_property": ["Drawing of randomly displaced supercells: 2 s on 4 vCPUs (AMD EPYC).", "r²SCAN single point, 40 runs: from 10 s (21 atoms, 32 k-points) to 22 s (35 atoms, 24 k-points) on 16 vCPUs (AMD EPYC), summing to 8.5 min.", "r²SCAN single point, 170 runs: from 11 s (21 atoms, 12 k-points) to 37 s (35 atoms, 9 k-points) on 4 vCPUs, summing to 74 min.", "r²SCAN DFPT permittivity and Born charges with their ground state (7 atoms, 5×5×5 k-mesh, further k-points of its own for the field's response): 11 s on 16 vCPUs (AMD EPYC).", "phono3py and FourPhonon, phonon Boltzmann transport with three-phonon scattering and randomly sampled four-phonon processes, after a fit of force constants to given forces (7 atoms, 1,694 three-phonon q-points): 4.4 min on 16 vCPUs (AMD EPYC).", "Together these used 8.4 vCPU-hours."]}}